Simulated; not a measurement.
{"formula": "Sr2CuO2I", "space_group": "R-3m", "property": "refractive index and optical absorption", "method": {"name": "r²SCAN with spin–orbit coupling, by independent particles, with the shift that would give HSE06's gap without the coupling, and without excitons, local fields or phonons", "program": "dft", "known_error": "In our tests it missed 15 measured gaps of compounds of Tl, Pb or Bi by 0.4 eV on average, mostly too low, and eight refractive indices were 4% too high."}, "notes": ["Each transition is smeared by 0.1 eV, which limits how well an onset is placed.", "The remaining notes are on the crystal's structure and ground state.", "r²SCAN binds monovalent Cu in oxides too weakly against divalent Cu and the metal, by about 0.1 eV for each Cu atom in our test against measurement. So it makes Cu₂O unstable against CuO and Cu, though the real one is stable.", "r²SCAN puts Cu's and Ag's filled d levels too high, so such a compound's gap is typically 0.8 to 1.5 eV too narrow, and can close."], "structure": {"cell": {"a": 4.102, "c": 29.565}, "sites": [["Sr", "6c", 0, 0, 0.2522], ["Cu", "3a", 0, 0, 0], ["O", "6c", 0, 0, 0.0606], ["I", "3b", 0, 0, 0.5]], "relaxed_in": "r²SCAN", "starting_structure": "a calculated one, made by putting other elements into a structure from the Materials Project or the Crystallography Open Database and relaxing it with the learned potential PET-OMat"}, "values": {"refractive_index_at_long_wavelengths": 1.9, "electronic_permittivity": 3.61, "refractive_index_at_589_nm": 1.95, "refractive_index_at_589_nm_by_polarisation": {"across c": 1.97, "along c": 1.93}, "birefringence_at_long_wavelengths": 0.029, "birefringence_at_589_nm": 0.042, "abbe_number": 23, "onset_of_direct_absorption_at_1_per_μm_eV": 4.16, "onset_above_band_gap_eV": 0.1, "onset_of_direct_absorption_at_10_per_μm_eV": 4.52, "direct_absorption_at_589_nm_per_μm": 0, "efficiency_of_an_ideal_solar_cell_0.5_μm_thick_by_direct_absorption_percent": 0.0}, "ground_state": {"method": "r²SCAN", "program": "dft", "energy_above_hull_meV_per_atom": 14, "magnetic_order": "none"}, "notes_on_the_results": {"notes": ["Every transition is moved up by 1.33 eV, which without the coupling would make the least direct gap 4.11 eV, as in HSE06. The coupling narrows r²SCAN's least direct gap by 0.02 eV, to 2.76 eV, which the shift makes 4.09 eV. It narrows r²SCAN's band gap by 0.02 eV, and the same change turns the 4.07 eV in HSE06 into 4.06 eV.", "The polarisations' onsets lie close together: their spread, from where one reaches 1 per μm to where all do, is 0.03 eV.", "Up to 11 eV, the mean ε₂, smoothed by 0.1 eV, has peaks of 3.8 at 5.1 eV, 3.0 at 6.9 eV and 6.3 at 8.9 eV.", "Without the coupling, by the same functional and shift, absorption would reach 1 per μm at 4.19 eV, which is 0.12 eV above its band gap of 4.07 eV; the index at 589 nm would be 1.95; the Abbe number would be 23.1; a film's efficiency would be 0.0%.", "The onsets share the error of HSE06's gap. In our tests on crystals other than halides to which it gave 4 to 6 eV, HSE06 missed 14 measured band gaps by 0.4 eV on average, nearly always too narrow, and 28 edges of absorption by as much, either way.", "HSE06's own gap with the coupling is 3.77 eV, where this spectrum takes 4.06."]}, "run_times": {"this_property": ["r²SCAN single point (6 atoms, 100 k-points): 3 s on 4 vCPUs (AMD EPYC).", "HSE06 single point with band energies (6 atoms, 100 k-points, bands at 2 k-points): 16 s on 16 vCPUs (Intel Xeon).", "r²SCAN+SOC single point with band energies (6 atoms, 100 k-points, with a search for the band edges over many further k-points): 10 s on 16 vCPUs (AMD EPYC).", "r²SCAN+SOC single point with independent-particle optics (6 atoms, 100 k-points, 12,500-point k-mesh for the optics, 144 bands): 6.2 min on 16 vCPUs (Intel Xeon).", "r²SCAN single point with independent-particle optics (6 atoms, 100 k-points, 12,500-point k-mesh for the optics, 72 bands): 28 s on 16 vCPUs (AMD EPYC).", "r²SCAN single point with independent-particle optics (6 atoms, 121 k-points, 72 bands, k·p interpolation between the k-points): 12 s on 4 vCPUs (AMD EPYC).", "Together these used 1.9 vCPU-hours."]}}